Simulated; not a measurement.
{"formula": "Sr2Bi2O5", "space_group": "Pnma", "property": "relaxed structure and ground state", "method": {"name": "PBE", "program": "VASP 6.6.1", "in_general": "The crystal is relaxed with density functional theory in VASP, a plane-wave PAW code, using PBE, a GGA functional, with spin. DFT starts from a learned potential's guess (PET-MAD or PET-OMat) where that lies near the starting structure, and from the starting structure too where the guess goes far. A few collinear magnetic orders are tried wherever a moment survives, and the relaxation keeps the starting symmetry unless such an order lowers it. All this is at 0 K, for perfectly ordered crystals, without zero-point energy, spin–orbit coupling, a Hubbard U or long-range dispersion forces. VASP gives the energies, forces and stresses, and our own optimiser moves the atoms and the cell, with the stress corrected for the finite cutoff.", "caveats": ["Spin–orbit coupling, which is left out, may narrow this gap. In our tests on 266 insulators with bismuth, pooled over methods from PBE and r²SCAN to hybrids and G₀W₀, it took 0.45 eV off the gap in the median, and up to 1.7.", "It has also been described in Cmcm. This is the ordered structure in its subgroup Pnma."]}, "structure": {"cell": {"a": 14.707, "b": 6.234, "c": 7.752}, "sites": [["Sr", "4c", 0.0519, 0.25, 0.1235], ["Sr", "4c", 0.0663, 0.25, 0.6265], ["Bi", "4c", 0.3113, 0.25, 0.3703], ["Bi", "4c", 0.3187, 0.25, 0.8822], ["O", "4c", 0.2582, 0.25, 0.6282], ["O", "8d", 0.0849, 0.5087, 0.3673], ["O", "8d", 0.0915, 0.5096, 0.8822]], "relaxed_in": "PBE", "starting_structure": "a calculated one from the Materials Project", "before_relaxation": {"space_group": "Pnma", "cell": {"a": 14.326, "b": 6.208, "c": 7.675}, "sites": [["Sr", "4c", 0.0527, 0.25, 0.123], ["Sr", "4c", 0.0654, 0.25, 0.6266], ["Bi", "4c", 0.3068, 0.25, 0.3675], ["Bi", "4c", 0.314, 0.25, 0.884], ["O", "4c", 0.2551, 0.25, 0.6278], ["O", "8d", 0.0874, 0.5091, 0.3671], ["O", "8d", 0.0938, 0.5101, 0.882]]}}, "values": {"volume_Å3_per_atom": 19.74, "density_g_per_cm3": 6.29, "formation_energy_eV_per_atom": -1.958, "band_gap_eV": 2.3, "least_direct_gap_eV": 2.32, "magnetic_order": "none"}, "notes_on_the_results": {"notes": ["Relaxed Sr₂Bi₂O₅: space group Pnma, 36 atoms in the primitive cell, 19.74 Å³ per atom, 6.29 g/cm³", "Neighbours: Sr1 has 6 O (2 at 2.53, 2 at 2.54 and 2 at 2.59 Å) [distorted SrO₆ trigonal prism]. Sr2 has 7 O (4 at 2.59, 2 at 2.69 and 1 at 2.82 Å). Bi1 and Bi2 have 3 O at 2.07 to 2.16 Å [BiO₃ trigonal pyramid]. O1 has 2 Bi at 2.15 and 2.16 Å (134° apart) and 1 Sr at 2.82 Å. O2 and O3 have 1 Bi at 2.07 Å and 3 Sr at 2.53 to 2.69 Å. The shortest Sr–Bi distance is 3.54 Å, Bi–Bi 3.66 Å and Sr–Sr 3.86 Å.", "Formation energy: −1.958 eV per atom, from fcc Sr (space group Fm-3m), rhombohedral Bi (space group R-3m) and O₂ molecules.", "Magnetism: no moments survive from a start with parallel spins.", "Band gap (PBE): 2.30 eV, indirect, from Γ to a point near k = (0, 0.2, 0). At their nearest, the two edges' k-points lie 0.20 Å⁻¹ apart. The least direct gap is 2.32 eV, at Γ. Spin–orbit coupling, which is left out, may narrow this gap. In our tests on 266 insulators with bismuth, pooled over methods from PBE and r²SCAN to hybrids and G₀W₀, it took 0.45 eV off the gap in the median, and up to 1.7. Here k is in the reciprocal axes of the conventional cell."]}, "run_times": {"this_calculation": ["The learned potential PET-MAD, first guess at the structure, which DFT may not use (36 atoms): 17 s on 4 vCPUs (Intel Xeon).", "VASP, PBE single point, 2 runs (36 atoms): 2.8 min (8 k-points, spin-polarised, light settings) and 6.7 min (36 k-points) on 32 vCPUs.", "The learned potential PET-OMat, finite-difference Hessian to precondition DFT's relaxation (36 atoms): 13 s on 4 vCPUs (AMD EPYC).", "VASP, PBE relaxation (36 atoms, 8 k-points, 5 steps): 11 min on 32 vCPUs (AMD EPYC).", "VASP, PBE single point with band energies (36 atoms, 18 k-points, bands at 47 k-points): 15 min on 32 vCPUs (AMD EPYC).", "Together these used 19 vCPU-hours."]}}